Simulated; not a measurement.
{"formula": "EuF2", "space_group": "Fm-3m", "property": "relaxed structure and ground state", "method": {"name": "LAK", "program": "VASP 6.6.1", "in_general": "The crystal is relaxed with density functional theory in VASP, a plane-wave PAW code, using LAK, a meta-GGA functional, with spin. DFT starts from a learned potential's guess (PET-MAD or PET-OMat) where that lies near the starting structure, and from the starting structure too where the guess goes far. A few collinear magnetic orders are tried wherever a moment survives, and the relaxation keeps the starting symmetry unless such an order lowers it. All this is at 0 K, for perfectly ordered crystals, without zero-point energy, spin–orbit coupling, a Hubbard U or long-range dispersion forces. VASP gives the energies, forces and stresses, and our own optimiser moves the atoms and the cell, with the stress corrected for the finite cutoff.", "caveats": ["The ground state's runs didn't search the filling of the open d or f shell, so a state of lower energy, perhaps with a gap, may have been missed."]}, "caution": "Some of these results are doubtful; see the notes after them.", "structure": {"cell": {"a": 5.835}, "sites": [["Eu", "4a", 0, 0, 0], ["F", "8c", 0.25, 0.25, 0.25]], "relaxed_in": "LAK", "starting_structure": "a measured one from the Crystallography Open Database", "before_relaxation": {"space_group": "Fm-3m", "cell": {"a": 5.796}, "sites": [["Eu", "4a", 0, 0, 0], ["F", "8c", 0.25, 0.25, 0.25]]}}, "values": {"volume_Å3_per_atom": 16.56, "density_g_per_cm3": 6.35, "formation_energy_eV_per_atom": -4.157, "band_gap_eV": 0.0, "magnetic_order": "ferromagnetic", "net_spin_moment_μB_per_formula_unit": 7.0, "largest_atomic_spin_moment_μB": 6.81}, "measured": ["Measured at an unlisted temperature: a = 5.796 Å (Naturwissenschaften 26, 495, 1938; COD 1010395). Cells that old were often given in kX units, and so may be 0.2% too short. The relaxed volume is 2.0% larger."], "notes_on_the_results": {"notes": ["Relaxed EuF₂: space group Fm-3m, 3 atoms in the primitive cell, 16.56 Å³ per atom, 6.35 g/cm³", "Neighbours: Eu has 8 F at 2.53 Å [EuF₈ cube]. F has 4 Eu at 2.53 Å.", "Formation energy: −4.157 eV per atom, from hcp Eu (space group P6_3/mmc, ferromagnetic in LAK; LAK puts this form 55 meV per atom lower than bcc Eu) and F₂ molecules.", "Magnetism: undecided, since the lowest states are too close to rank with confidence. One has opposed spins and no net moment, and the results here are for another, which is ferromagnetic, with a net moment of 7.00 μB per formula unit (μ₀M = 1.643 T). The moments within atomic spheres, whose radii are about 0.4 of each atom's shortest bond and so grow with it, are Eu 6.81 μB.", "This is the lowest state found from 12 collinear starts. On the structure relaxed from parallel spins, rougher runs with fewer k-points give the states these energies in meV per Eu, by the share of Eu–Eu pairs that are opposed: 2/3 at 4.13 Å and 1/3 at 5.84 Å, −1.3; parallel, 0; half at 4.13 Å and all at 5.84 Å, +1.5; 2/3 at 4.13 Å and none at 5.84 Å, +14.8. With the full k-points, and relaxed only where that promised a gain, the best other state lies 0.1 meV per Eu higher.", "By our own fit to the orders' energies, the couplings compete. So a non-collinear order, which this search leaves out, is likely to be lower.", "Band gap (LAK): none, as the valence and conduction bands overlap, by at least 0.08 eV. The density of states at the Fermi level, averaged over about 0.1 eV, is 0.15 per eV per atom. Its spin polarisation is 100%, in favour of the majority spin. It is a half-metal: the minority spin has a gap of 7.48 eV, with the Fermi level 7.33 eV above the gap's lower edge. But LAK puts europium's filled 4f states too high, which often closes a gap, and makes what is said of the two spins unreliable. The electrons here nearly fill whole bands, so the real crystal may well be a semiconductor."], "on_the_method": {"caveats": ["The density of states at the Fermi level, averaged over about 0.1 eV, is 0.15 per eV per atom. Its spin polarisation is 100%, in favour of the majority spin. It is a half-metal: the minority spin has a gap of 7.48 eV, with the Fermi level 7.33 eV above the gap's lower edge. But LAK puts europium's filled 4f states too high, which often closes a gap, and makes what is said of the two spins unreliable."]}}, "run_times": {"this_calculation": ["VASP, LAK single point, 16 runs (spin-polarised, light settings): from 2.7 min (3 atoms, 6×6×6 k-mesh) to 11 min (12 atoms, 128 k-points) on 4 vCPUs (AMD EPYC), summing to 76 min.", "VASP, LAK single point, 2 runs (spin-polarised): 8.4 min (6 atoms, 1,728 k-points) and 63 min (12 atoms, 864 k-points) on 16 vCPUs (AMD EPYC).", "The learned potential PET-OMat, finite-difference Hessian to precondition DFT's relaxation, 3 runs (3 atoms): 8 to 12 s each on 4 vCPUs (Intel Xeon), summing to 30 s.", "VASP, LAK relaxation (3 atoms, 432 k-points, spin-polarised, 2 steps): 6.3 min on 4 vCPUs (AMD EPYC).", "VASP, LAK relaxation, 2 runs (3 atoms, spin-polarised, 3 steps): 4.0 min (13×13×13 k-mesh) and 6.9 min (3,456 k-points) on 16 vCPUs (AMD EPYC).", "VASP, LAK single point with band energies (3 atoms, 3,456 k-points, bands at 360 k-points, spin-polarised): 6.8 min on 16 vCPUs (AMD EPYC).", "Together these used 29 vCPU-hours."]}}